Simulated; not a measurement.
{"material": "Mo(110) on Ta-ended Ta₂B(001) (CuAl₂ structure)", "family": "metal films on borides", "design": {"metal": "Mo(110)", "substrate": "Ta2B(001):Ta"}, "interface": "Mo(110) on Ta-ended Ta₂B(001) (CuAl₂ structure)", "metal_structure": "bcc", "model": "A clean film on a clean face, at 0 K. It is strained to a common cell with at least six of its atoms to a layer, and never to a smaller one or a multiple of that, even where the two lattices match, so it usually meets the face at many different sites. The work of adhesion is the work to part them, or twice the metal's surface energy if that is less. The contact angle follows from it by the Young–Dupré equation.", "method": "r²SCAN+rVV10 with PAW at 450 eV, in the DFT code. The learned potential PET-MAD searched for the face's reconstruction and the film's placing, and DFT relaxed the lowest that it found, with the ceramic's lower half held and the film's outer layers rigid. There is no dipole correction. Each material's crystal and surface energy, and an insulator's band edges, were calculated once beforehand, and aren't among this design's timed runs.", "check_against_measurements": {"summary": "The work of adhesion was compared with published wetting, mostly read at second hand (Samsonov 1973, Passerone 2006 and 2007, and others). Nearly all is of liquid drops, whose works were divided by 0.78, the median ratio of the liquids' measured tensions to the calculated surface energies. On 18 pairs, changes were 1.21 J/m² off, against 1.36 for predicting none. All 18 were calculated to wet fully, though 13 were measured at over 90°, perhaps on oxidised faces. Each value is then twice the metal's surface energy, whatever the substrate. With one disputed pair, Cu on TiB₂, the method is no better than predicting no change. The height is unchecked. Those pairs are all on TiB₂, ZrB₂ and HfB₂, so the other borides are unchecked, as are films of Sb, Bi and compounds.", "properties": {"work of adhesion": {"bar": "missed, with an error in a change of 1.21 J/m² where at most 0.45 was allowed, and 55% of signs right where 80% were needed", "least_change_taken_as_resolved": "1.3 J/m²"}}}, "known_limit": "The work to part is the strained film's, while the metal's surface energy is the unstrained one. The contact angle, the cap on the work of adhesion and any interface energy therefore mix the two, and may be biased where the strain changes the film's area by over 5%, as it does in this cell. The size of that bias wasn't calculated.", "warnings": ["This face's ending names its highest atoms, or an ionic crystal's highest cation, which needn't make up its whole outer plane."], "work_of_adhesion_J_per_m2": 5.33, "work_to_part_J_per_m2": 5.33, "work_to_part_before_sides_relax_J_per_m2": 5.7, "work_to_part_by_PET_MAD_J_per_m2": 4.92, "given_back_as_sides_relax_J_per_m2": {"film": 0.11, "ceramic": 0.27}, "contact_angle_degrees": 55, "metal_surface_energy_J_per_m2": 3.37, "ceramic_surface_energy_mean_of_both_faces_J_per_m2": 3.34, "first_layer_above_highest_ceramic_atom_angstrom": 2.32, "first_layer_to_nearest_ceramic_atom": {"Mo–Ta": {"least_angstrom": 2.65, "mean_angstrom": 2.78, "film_atoms": 9, "film_atoms_near_the_least": 8, "near_means_within_angstrom": 0.35}, "Mo–B": {"least_angstrom": 3.53, "mean_angstrom": 3.94, "film_atoms": 9, "film_atoms_near_the_least": 1, "near_means_within_angstrom": 0.35}}, "in_the_top_angstrom_of_a_cell_of_the_bare_face": "4 Ta", "area_angstrom2": 66.7, "film_principal_strains": [0.0607, 0.0], "angle_as_laid_between_film_shortest_in_plane_bond_and_face_shortest_repeat_degrees": 26.6, "k_mesh": [3, 3, 1], "crystals": ["Ta₂B is indexed in I4/mcm, with a = 5.775 Å, c = 4.853 Å, as DFT relaxed it. It started from the Crystallography Open Database's entry 1511330, which PET-MAD relaxed first."], "structure_relaxed_by_PET_MAD": {"cell_angstrom": [[5.775, 5.775, 0.0], [-5.775, 5.775, 0.0], [0.0, 0.0, 27.883]], "elements": ["Ta", "Ta", "Ta", "Ta", "Ta", "Ta", "Ta", "Ta", "B", "B", "B", "B", "Ta", "Ta", "Ta", "Ta", "Ta", "Ta", "Ta", "Ta", "B", "B", "B", "B", "Ta", "Ta", "Ta", "Ta", "Ta", "Ta", "Ta", "Ta", "B", "B", "B", "B", "Ta", "Ta", "Ta", "Ta", "Ta", "Ta", "Ta", "Ta", "B", "B", "B", "B", "Mo", "Mo", "Mo", "Mo", "Mo", "Mo", "Mo", "Mo", "Mo", "Mo", "Mo", "Mo", "Mo", "Mo", "Mo", "Mo", "Mo", "Mo", "Mo", "Mo", "Mo", "Mo", "Mo", "Mo", "Mo", "Mo", "Mo", "Mo", "Mo", "Mo", "Mo", "Mo", "Mo", "Mo", "Mo", "Mo"], "positions_angstrom": [[-0.963, 3.837, 13.482], [-0.802, 9.906, 13.488], [0.962, 7.721, 13.482], [0.802, 1.644, 13.487], [-3.696, 4.885, 13.429], [1.91, 4.5, 13.523], [3.692, 6.666, 13.428], [-1.902, 7.04, 13.521], [-2.887, 2.887, 12.293], [-2.885, 8.661, 12.12], [-0.002, 11.55, 11.96], [0.001, 5.777, 12.265], [1.925, 6.734, 11.035], [-3.816, 6.748, 10.996], [-0.994, 1.96, 11.022], [-0.939, 7.709, 11.007], [-1.925, 4.818, 11.037], [3.815, 4.802, 10.995], [0.996, 9.591, 11.024], [0.939, 3.843, 11.008], [0.001, -0.001, 9.986], [0.0, 5.774, 9.849], [-2.888, 2.887, 9.809], [2.888, 2.887, 9.854], [-0.963, 3.85, 8.572], [-0.963, 9.626, 8.572], [0.963, 7.7, 8.572], [0.963, 1.925, 8.572], [-3.85, 4.812, 8.572], [1.925, 4.812, 8.572], [3.85, 6.738, 8.572], [-1.925, 6.738, 8.572], [-2.888, 2.888, 7.351], [2.888, 2.888, 7.351], [5.775, 5.775, 7.35], [-0.0, 5.775, 7.35], [1.92, 6.743, 6.147], [-3.856, 6.743, 6.147], [-0.968, 1.92, 6.148], [-0.968, 7.695, 6.148], [-1.92, 4.808, 6.148], [3.855, 4.808, 6.148], [0.967, 9.63, 6.148], [0.967, 3.854, 6.148], [-0.0, 11.55, 5.5], [-0.0, 5.774, 5.5], [-2.888, 2.888, 5.5], [2.887, 2.888, 5.5], [0.379, 15.137, 15.852], [-0.886, 12.584, 15.776], [3.527, 15.741, 15.798], [-1.692, 16.935, 15.825], [-2.888, 14.441, 15.714], [1.686, 17.724, 15.826], [2.248, 13.141, 15.798], [-4.891, 16.298, 15.777], [-0.384, 19.518, 15.851], [1.929, 15.418, 17.968], [0.64, 12.83, 17.958], [-0.645, 10.274, 17.959], [-0.003, 17.327, 17.997], [-1.292, 14.762, 17.968], [-2.554, 12.214, 17.964], [-1.935, 19.236, 17.968], [-3.228, 16.664, 17.964], [-4.489, 14.118, 17.968], [0.316, 15.083, 20.16], [-0.967, 12.517, 20.16], [3.525, 15.725, 20.16], [-1.609, 17.008, 20.16], [-2.892, 14.442, 20.16], [1.6, 17.65, 20.16], [2.242, 13.158, 20.16], [-4.817, 16.367, 20.16], [-0.325, 19.575, 20.16], [1.921, 15.404, 22.383], [0.637, 12.838, 22.383], [-0.646, 10.271, 22.383], [-0.004, 17.329, 22.383], [-1.288, 14.762, 22.383], [-2.571, 12.196, 22.383], [-1.93, 19.254, 22.383], [-3.213, 16.688, 22.383], [-4.496, 14.121, 22.383]]}, "structure_relaxed_by_DFT": {"cell_angstrom": [[5.775, 5.775, 0.0], [-5.775, 5.775, 0.0], [0.0, 0.0, 27.883]], "elements": ["Ta", "Ta", "Ta", "Ta", "Ta", "Ta", "Ta", "Ta", "B", "B", "B", "B", "Ta", "Ta", "Ta", "Ta", "Ta", "Ta", "Ta", "Ta", "B", "B", "B", "B", "Ta", "Ta", "Ta", "Ta", "Ta", "Ta", "Ta", "Ta", "B", "B", "B", "B", "Ta", "Ta", "Ta", "Ta", "Ta", "Ta", "Ta", "Ta", "B", "B", "B", "B", "Mo", "Mo", "Mo", "Mo", "Mo", "Mo", "Mo", "Mo", "Mo", "Mo", "Mo", "Mo", "Mo", "Mo", "Mo", "Mo", "Mo", "Mo", "Mo", "Mo", "Mo", "Mo", "Mo", "Mo", "Mo", "Mo", "Mo", "Mo", "Mo", "Mo", "Mo", "Mo", "Mo", "Mo", "Mo", "Mo"], "positions_angstrom": [[-0.978, 3.813, 13.448], [-0.839, 9.854, 13.418], [0.979, 7.738, 13.448], [0.839, 1.698, 13.418], [-3.706, 4.883, 13.386], [1.857, 4.593, 13.466], [3.706, 6.668, 13.386], [-1.854, 6.956, 13.465], [-2.888, 2.888, 12.208], [-2.888, 8.663, 12.16], [0.0, 11.551, 11.986], [0.0, 5.776, 12.291], [1.921, 6.73, 11.011], [-3.818, 6.743, 10.96], [-0.975, 1.956, 10.988], [-0.944, 7.701, 10.983], [-1.921, 4.821, 11.011], [3.818, 4.808, 10.961], [0.975, 9.594, 10.988], [0.944, 3.85, 10.984], [0.0, 0.0, 9.917], [0.0, 5.775, 9.766], [-2.888, 2.888, 9.773], [2.888, 2.888, 9.802], [-0.963, 3.85, 8.572], [-0.963, 9.626, 8.572], [0.963, 7.7, 8.572], [0.963, 1.925, 8.572], [-3.85, 4.812, 8.572], [1.925, 4.812, 8.572], [3.85, 6.738, 8.572], [-1.925, 6.738, 8.572], [-2.888, 2.888, 7.351], [2.888, 2.888, 7.351], [5.775, 5.775, 7.35], [-0.0, 5.775, 7.35], [1.92, 6.743, 6.147], [-3.856, 6.743, 6.147], [-0.968, 1.92, 6.148], [-0.968, 7.695, 6.148], [-1.92, 4.808, 6.148], [3.855, 4.808, 6.148], [0.967, 9.63, 6.148], [0.967, 3.854, 6.148], [-0.0, 11.55, 5.5], [-0.0, 5.774, 5.5], [-2.888, 2.888, 5.5], [2.887, 2.888, 5.5], [0.377, 15.12, 15.84], [-0.884, 12.581, 15.748], [3.522, 15.728, 15.772], [-1.67, 16.94, 15.792], [-2.889, 14.439, 15.734], [1.667, 17.714, 15.792], [2.251, 13.15, 15.772], [-4.893, 16.298, 15.748], [-0.379, 19.534, 15.84], [1.935, 15.414, 17.936], [0.648, 12.828, 17.914], [-0.651, 10.275, 17.913], [-0.002, 17.327, 17.971], [-1.294, 14.754, 17.936], [-2.56, 12.206, 17.919], [-1.938, 19.24, 17.936], [-3.218, 16.672, 17.919], [-4.485, 14.124, 17.936], [0.319, 15.08, 20.094], [-0.964, 12.514, 20.094], [3.527, 15.722, 20.094], [-1.606, 17.006, 20.094], [-2.89, 14.439, 20.094], [1.602, 17.647, 20.094], [2.244, 13.156, 20.094], [-4.814, 16.364, 20.094], [-0.323, 19.572, 20.094], [1.923, 15.401, 22.317], [0.64, 12.835, 22.317], [-0.644, 10.268, 22.317], [-0.002, 17.326, 22.317], [-1.285, 14.76, 22.317], [-2.569, 12.193, 22.317], [-1.927, 19.252, 22.317], [-3.21, 16.685, 22.317], [-4.494, 14.118, 22.317]]}, "run_times": ["search of a film's placings with PET-MAD (84 atoms): 45 s on 16 vCPUs (AMD EPYC).", "r²SCAN+rVV10 relaxation of a slab, 5 runs (36 to 84 atoms): 35 to 364 s each on 16 vCPUs (AMD EPYC, Intel Xeon)."]}